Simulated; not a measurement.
{"formula": "Sr2CaO3", "space_group": "P-3m1", "property": "self-trapping of a carrier as a small polaron", "of": {"carrier": "electron"}, "method": {"name": "r²SCAN supercell at one k-point, searched from several distortions in PBEsol, with the carrier's self-interaction avoided by taking its energy from an orbital of the distorted, neutral cell and its forces from a run with a twentieth of it", "program": "VASP 6.6.1, with our DFT code for the permittivities", "known_error": "In 34 cases in oxides and halides, of which only three were free holes, it agreed with measurement on whether a carrier traps itself."}, "notes": ["A starting distortion around a single atom was calculated for Sr and Ca, and for no other element.", "The remaining notes are on the crystal's structure and ground state.", "The gap in r²SCAN is typically 20 to 30% too narrow, by our tests."], "structure": {"cell": {"a": 3.561, "c": 8.746}, "sites": [["Sr", "2d", "1/3", "2/3", 0.327], ["Ca", "1a", 0, 0, 0], ["O", "1b", 0, 0, 0.5], ["O", "2d", "1/3", "2/3", 0.8459]], "relaxed_in": "r²SCAN", "starting_structure": "a calculated one from the Open Quantum Materials Database"}, "values": {"trapping_energy_eV": 0.0}, "ground_state": {"method": "r²SCAN", "program": "our DFT code", "energy_above_hull_meV_per_atom": 25, "magnetic_order": "none"}, "notes_on_the_results": {"notes": ["The supercell has 54 atoms, and its images lie 10.7 Å apart. In that cell, at one mean-value k-point, away from Γ, VASP relaxed three starting distortions with PBEsol, in which none bound the electron, and then the likeliest of them with r²SCAN. In r²SCAN, at that k-point, the undistorted cell's lowest empty orbital is 71% on Sr and 25% on Ca, counting only what lies within spheres about the atoms, which would miss much of it if it is s-like.", "No self-trapped electron was found. From the likeliest starting structure it spread too far to count as localised in both functionals, even when the forces that it exerts on the atoms were artificially increased. So the trapping energy is given as 0. A large polaron, wider than the cell, isn't ruled out."]}, "run_times": {"this_property": ["Our DFT code, r²SCAN single point (6 atoms, 144 k-points): 5 s on 4 vCPUs (AMD EPYC).", "Our DFT code, r²SCAN DFPT Γ-point phonons, permittivity and Born charges with their ground state (6 atoms, 144 k-points, further k-points of its own for the field's response): 26 s on 4 vCPUs (AMD EPYC).", "pydefect, finite-size charge corrections: 4 s on 4 vCPUs (AMD EPYC)."]}}